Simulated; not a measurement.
{"property": "migration barrier of a dopant or an impurity", "host": "ZnTe", "host_structure": "zinc-blende", "guest": "In", "defect": "interstitial In", "charge": 3, "unpaired_electrons": 0, "choice_of_charge": "A rough first look in r²SCAN tried the charges +3 and +1. This one was taken as the lowest of those over part of the gap. It needn't be the stable one at a given Fermi level.", "definition": "The highest point of the lowest path that was found on which the guest can travel without end in at least one direction, counted from the defect's lowest form (a form is a relaxed local minimum), at a fixed charge and spin. As for diffusion in equilibrium, the path needn't pass through that form, though a guest that starts there has to get out of it first. The guest may take a host atom's site while that atom stays beside it (within 3.3 Å for the lowest form, unless the path has a lower one, and about 4.7 Å on the way, or 0.3 Å more in the larger cell). It leaves out the energy to form the defect, and any trapping at others.", "method": "Plane-wave PAW DFT in our DFT code, on the host's r²SCAN lattice, with the supercell fixed and all atoms free. Forms were relaxed from many starts and joined by climbing-image elastic bands, in r²SCAN at 420 eV, in 64 sites with 2×2×2 k-points. The search then went on from its low forms and hops in 128 sites with one mean-value k-point. In all it took 43 relaxations and 10 bands in r²SCAN. r²SCAN's barrier is from single points on the deciding structures, at 520 eV with 2×2×2 k-points. HSE06's adds to each of those the change from r²SCAN to HSE06 in the 64-site cell, where both relaxed the forms and the bands. HSE06 had no search of its own. The barrier has no spin polarisation. Single points at 420 eV, with the searches' k-points, then tested the lowest form and the highest saddle against r²SCAN's triplet and, if that lay under 2.5 eV above, against a start with opposite spins. Warnings about magnetism can come from those. A charged cell has a uniform background, and no correction, which would nearly cancel in a barrier. There is no zero-point, thermal, spin–orbit or added dispersion term.", "known_errors": "Against measured barriers of interstitials, r²SCAN missed 13 in covalent semiconductors, mostly silicon, by 0.11 eV on average (at worst 0.75 too low); 5 of H, Li and He in TiO₂, SnO₂ and In₂O₃ by 0.42 eV on average (at worst 1.15 too low); and 10 loosely measured ones, most in nitrides, by 0.43 eV on average (at worst 1.15 too low). HSE06 did about as well. None was of a halogen or in HfO₂, ZrO₂ or Al₂O₃, and a measured barrier can include trapping or be along a harder direction. The search can miss a lower form or path. A second one, with other random starts and twice the effort, moved 3 of 97 barriers by over 0.1 eV. VASP, on the same structures, came within 0.02 eV of 18 r²SCAN barriers of closed-shell defects in hosts with a gap, on average, and 0.11 at worst.", "doubts": ["Some of these results are doubtful; see the notes after them."], "migration_barrier_eV": {"r2SCAN": 0.57, "HSE06": 0.64}, "r2SCAN_barrier_is_for_travel": "in all three dimensions", "directions": {"about": "These are r²SCAN's as relaxed, and those by extent count from form A. Directions and planes are in the conventional cell, and stand for their equivalents, which together may span more dimensions than one path does. All but the lowest had a lighter search, and so are upper bounds.", "r2SCAN_barriers_by_extent_of_travel_eV": {"in all three dimensions": 0.54}}, "path": {"about": "Structures and energies here are r²SCAN's as relaxed, before the final single points, and energies count from form A. A letter stands for all of a form's copies by symmetry, and a hop may be taken either way. Up to five of the lowest forms are listed, with those on the path. Other atoms than those named may lie well off their sites.", "forms": {"A": {"r2SCAN_energy_eV": 0.0, "is": "In between the sites. Nearest to the guest are 4 Te at 2.77 Å and 6 Zn at 3.23 to 3.29 Å."}, "B": {"r2SCAN_energy_eV": 0.23, "is": "In between the sites. Nearest to the guest are 4 Zn at 2.87 to 2.88 Å and 6 Te at 3.08 to 3.09 Å."}}, "hops": [{"hop": 1, "between": ["A", "B"], "largest_moves": "In by 2.6 Å", "r2SCAN_energies_along_it_eV": [0.0, 0.06, 0.25, 0.47, 0.54, 0.44, 0.3, 0.23], "is_the_highest": true}], "a_sequence_of_hops_that_repeats": [1, 1], "at_the_highest_saddle": "Nearest to the guest are 3 Te at 2.72 to 2.83 Å and 3 Zn at 2.92 to 3.04 Å."}, "r2SCAN_as_relaxed_by_sites_in_the_supercell_eV": {"64": 0.56, "128": 0.54, "64, for the larger cell's form and saddle": 0.56}, "structures": {"about": "The cells are the host's r²SCAN ones. The atoms are those within 4.5 Å of the guest, in Å from it, as r²SCAN relaxed them. The saddle needn't lie beside the lowest form.", "space_group": "F-43m (216)", "conventional_cell_ang": [[6.114, 0.0, 0.0], [0.0, 6.114, 0.0], [0.0, 0.0, 6.114]], "supercell_ang": [[0.0, 12.227, 12.227], [12.227, 0.0, 12.227], [12.227, 12.227, 0.0]], "lowest_form": ["In 0.00 0.00 0.00", "Te 1.62 -1.59 -1.59", "Te 1.62 1.59 1.59", "Te -1.58 -1.61 1.61", "Te -1.58 1.61 -1.61", "Zn -3.23 0.00 0.00", "Zn 0.03 -3.26 0.01", "Zn 0.04 0.00 -3.26", "Zn 0.04 0.00 3.26", "Zn 0.03 3.26 0.00", "Zn 3.29 0.00 0.00"], "highest_saddle": ["In 0.00 0.00 0.00", "Te -0.36 -2.51 1.00", "Te -0.51 0.98 -2.55", "Te 2.59 0.83 0.78", "Zn -2.56 -0.33 -1.35", "Zn 1.13 -0.87 2.64", "Zn 1.21 2.69 -0.75", "Te -3.54 0.86 0.72", "Zn -1.95 2.38 2.27", "Te -0.48 0.81 3.82", "Te -0.50 3.95 0.73", "Te 2.53 -2.22 -2.32", "Zn 1.14 -3.87 -0.83", "Zn 1.10 -0.77 -3.98", "Zn 4.14 -0.74 -0.84"]}, "notes_on_the_results": {"doubts": ["In r²SCAN a form with the displaced host atom further from the guest, or the host further rearranged, lies up to 0.9 eV below the lowest compact form. It isn't the zero here, so the barrier may be too low by that much, or the defect may break up before it travels."]}, "warnings_in_any_run_including_those_set_aside": {"cutoff_below_recommended": "The cutoff of 420 eV is below the recommended 500 eV.", "neb_end_point": "The last end point has a residual force of 0.0689 eV/Å, so the barrier from this end point is underestimated.", "lost_moment": "An atom or the cell lost its initial magnetic moment."}, "run_times": ["a first look at one charge, with several r²SCAN relaxations side by side, in our DFT code (65 atoms): 1,340 s on 16 vCPUs (Intel Xeon).", "a stretch of the search, which is many r²SCAN relaxations and elastic bands, in our DFT code, 2 runs (65 to 129 atoms): 1,535 to 6,039 s each on 16 vCPUs (AMD EPYC).", "r²SCAN single point, in our DFT code, 2 runs (65 atoms): 88 to 105 s each on 16 vCPUs (AMD EPYC).", "r²SCAN single point, at the higher cutoff and on the finer mesh, in our DFT code, 2 runs (129 atoms): 209 to 214 s each on 16 vCPUs (AMD EPYC).", "relaxations in r²SCAN and then in HSE06, in our DFT code (65 atoms): 401 s on 16 vCPUs (AMD EPYC).", "elastic bands in r²SCAN and then in HSE06, with their ends' relaxations, in our DFT code (65 atoms): 811 s on 32 vCPUs (AMD EPYC).", "HSE06 single point, in our DFT code (65 atoms): 381 s on 16 vCPUs (AMD EPYC).", "r²SCAN single points that test a closed shell against spin-polarised states, in our DFT code (129 atoms): 455 s on 16 vCPUs (AMD EPYC).", "r²SCAN and HSE06 single points that test a closed shell against spin-polarised states, in our DFT code, 2 runs (65 atoms): 2,068 to 2,101 s each on 16 vCPUs (AMD EPYC)."]}